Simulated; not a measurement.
{"formula": "KRaVS4", "space_group": "P2_1/m", "property": "spin–orbit splittings at the band edges", "method": {"name": "r²SCAN with spin–orbit coupling", "program": "dft", "known_error": "In our tests on 11 semiconductors with no atom heavier than tellurium, r²SCAN's split-off energies were typically 5% under the measured ones (in Carrier and Wei, arXiv:cond-mat/0403409), while its gaps are usually too narrow, and its spin splittings have had only one test against measurement (Sakano et al., arXiv:1205.3005)."}, "notes": ["The bands, and so the gap, were made self-consistent with spin–orbit coupling, with no atom moved.", "The crystal has an inversion, which with time reversal keeps every level twofold, so no band's spins are split.", "Coordinates of k are in the reciprocal axes of the conventional cell.", "The remaining notes are on the crystal's structure and ground state.", "Nearly all the compounds of Ra from which the hull is built are copies of like elements' compounds, so a missing competing phase is likelier than usual.", "The gap in r²SCAN+rVV10 is typically 20 to 30% too narrow, by our tests."], "structure": {"cell": {"a": 6.851, "b": 6.738, "c": 9.036, "beta": 107.92}, "sites": [["K", "2e", 0.1879, 0.25, 0.4202], ["Ra", "2e", 0.2791, 0.25, 0.9634], ["V", "2e", 0.6838, 0.25, 0.7756], ["S", "2e", 0.8339, 0.25, 0.0272], ["S", "2e", 0.8998, 0.25, 0.6482], ["S", "4f", 0.5121, 0.0023, 0.2801]], "relaxed_in": "r²SCAN+rVV10", "starting_structure": "a guess, made by putting other elements into another crystal's structure, with its cell estimated from like compounds, by learned potentials and a fit to DFT's volumes"}, "values": {"r²SCAN_gap_without_the_coupling_eV": 1.8, "r²SCAN_gap_with_the_coupling_eV": 1.8, "valence_top_at": "near k = (0.39, 0, 0.14)", "conduction_bottom_at": "Γ", "valence_spin_splitting_meV": 0, "valence_spin_splitting_coefficient_α_eV_Å": 0, "conduction_spin_splitting_meV": 0, "conduction_spin_splitting_coefficient_α_eV_Å": 0}, "ground_state": {"method": "r²SCAN+rVV10", "program": "dft", "energy_above_hull_meV_per_atom": 2, "magnetic_order": "none"}, "notes_on_the_results": {"notes": ["Without the coupling, neither edge is a threefold level that lies clear of the other bands, so no split-off energy is given."]}, "run_times": {"this_property": ["r²SCAN single point, 2 runs (14 atoms): 26 s (24 k-points) and 59 s (96 k-points) on 4 vCPUs (Intel Xeon).", "r²SCAN single point with band energies (14 atoms, 24 k-points, bands at 85 k-points): 16 s on 16 vCPUs (Intel Xeon).", "r²SCAN single point with band energies, 3 runs (14 atoms, 24 k-points): from 34 s (bands at 10 k-points) to 47 s (bands at 30 k-points) on 4 vCPUs (Intel Xeon), summing to 2.1 min.", "r²SCAN+SOC single point with band energies (14 atoms, 24 k-points, with a search for the band edges over many further k-points): 8.6 min on 16 vCPUs (Intel Xeon).", "Together these used 2.6 vCPU-hours."]}}